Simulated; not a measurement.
{"formula": "Sc2I3Br", "space_group": "C2/m", "property": "a calculation that gave no result", "of": {"calculation": "magnetocrystalline anisotropy", "settings": {"functional": "r2SCAN", "self-consistent": false}}, "method": {"name": "magnetocrystalline anisotropy, for the crystal as relaxed in r²SCAN+rVV10", "program": "dft"}, "notes": ["The remaining notes are on the crystal's structure and ground state.", "Without a U, the gap in r²SCAN+rVV10 of a compound with moments on an open d shell can be several times too narrow.", "r²SCAN+rVV10 can choose the wrong magnetic order, or give one to a crystal that really has none."], "caution": "The crystal's structure or ground state is in some doubt; see the notes after the results.", "structure": {"cell": {"a": 17.933, "b": 3.945, "c": 13.478, "beta": 125.73}, "sites": [["Sc", "4i", 0.2447, 0, 0.1009], ["Sc", "4i", 0.2519, 0, 0.6049], ["I", "4i", 0.1303, 0, 0.2011], ["I", "4i", 0.3913, 0, 0.5554], ["I", "4i", 0.3923, 0, 0.0726], ["Br", "4i", 0.1594, 0, 0.7228]], "relaxed_in": "r²SCAN+rVV10", "starting_structure": "a calculated one from the Alexandria database"}, "ground_state": {"method": "r²SCAN+rVV10", "program": "dft", "energy_above_hull_meV_per_atom": 6, "magnetic_order": "ferrimagnetic"}, "notes_on_the_results": {"notes": ["The anisotropy is not settled, since second variation couldn't be solved, and self-consistent runs alone aren't made for an order of so low a symmetry. The finest k-mesh has 48 points, with a smearing of 0.05 eV.", "The remaining notes are on the crystal's structure and ground state.", "The crystal's relaxation moved far from the starting structure.", "Its opposed Sc moments are equal, as in an antiferromagnet, and it counts as ferrimagnetic only because no symmetry relates their sites."]}, "run_times": {"this_calculation": ["r²SCAN single point with force-theorem magnetic anisotropy, stopped by an error (12 atoms, 48 k-points, spin-polarised): 59 s on 16 vCPUs (Intel Xeon).", "r²SCAN single point (12 atoms, 48 k-points, spin-polarised): 1.9 min on 4 vCPUs (Intel Xeon).", "pymatgen, Ewald sums of magnetic dipoles: 1 s on 4 vCPUs (Intel Xeon).", "Together these used 24 vCPU-minutes."]}}